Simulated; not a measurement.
{"formula": "TlBiCo2Cl8", "space_group": "R-3", "property": "effective masses", "method": {"name": "r²SCAN+U+rVV10 without spin–orbit coupling or phonons, as the bare bands' conductivity masses, averaged over each edge's carriers at 300 K", "program": "The DFT code and BoltzTraP2 26.3.1"}, "notes": ["A carrier's mass is the harmonic mean over directions.", "The distance to the next band is the least at one k-point, among the states within 0.1 eV of the edge.", "Spin–orbit coupling on its heavy atoms can change the masses markedly.", "The moments are held in their order, which a real crystal may have lost at 300 K. Another order, even of nearly the same energy, can halve or double a heavy mass.", "Values are capped at 50 mₑ. A heavier mass is only rough, and the interpolation's noise can make it far too light.", "These masses can depend strongly on the U, and with the same U two codes differed by a quarter in one of our tests. Real carriers in such a crystal may hop as small polarons, which are left out.", "Coordinates of k are in the reciprocal axes of the conventional cell.", "The remaining notes are on the crystal's structure and ground state.", "In our tests on five chlorides and bromides, the gap in r²SCAN with a U was up to 1.5 eV too narrow.", "With spin–orbit coupling a gap in r²SCAN+U+rVV10 is usually too narrow, so it needn't be nearer the real one than the gap without.", "r²SCAN+U+rVV10 can choose the wrong magnetic order, or give one to a crystal that really has none."], "caution": "Some of these results are doubtful; see the notes after them.", "structure": {"cell": {"a": 6.35, "c": 27.091}, "sites": [["Tl", "3a", 0, 0, 0], ["Bi", "3b", 0, 0, 0.5], ["Co", "6c", 0, 0, 0.2534], ["Cl", "6c", 0, 0, 0.3346], ["Cl", "18f", 0.0184, 0.3585, 0.558]], "relaxed_in": "r²SCAN+U+rVV10 (U = 2.3 eV on Co)", "starting_structure": "a calculated one from the Alexandria database"}, "values": {"electron_mass_mₑ": 11, "electron_masses_by_direction_mₑ": {"in the ab plane": 7.7, "along c": "over 50"}, "electron_density_of_states_mass_mₑ": 14, "effective_density_of_conduction_states_at_300_K_per_cm3": 1.3e+21, "conduction_bottom_at": "near k = (0.3, 0.33, 0.37)", "distance_to_the_next_conduction_band_of_its_spin_eV": 0.14, "hole_mass_mₑ": 11, "hole_masses_by_direction_mₑ": {"in the ab plane": 9.8, "along c": 16}, "hole_density_of_states_mass_mₑ": 17, "effective_density_of_valence_states_at_300_K_per_cm3": 1.8e+21, "valence_top_at": "near k = (0.3, 0.33, 0.37)", "distance_to_the_next_valence_band_of_its_spin_eV": 0.04}, "ground_state": {"method": "r²SCAN+U+rVV10", "program": "dft", "energy_above_hull_meV_per_atom": 73, "magnetic_order": "antiferromagnetic"}, "notes_on_the_results": {"notes": ["Electrons, whose edge lies at a point near k = (0.3, 0.33, 0.37): 7.71 mₑ in the ab plane and 330 along c, with a harmonic mean of 11.4. Their density-of-states mass, with all bands and valleys, is 14.1 mₑ. At the edge's own wavevector, the next band of its spin lies 0.21 eV higher. Among the states within 0.1 eV of the edge, that vertical distance falls to about 0.14 eV.", "HSE06 puts the conduction bottom near k = (0.31, 0.35, 0.01), so the electrons' masses may differ from these.", "HSE06 puts the valence top at zone-boundary point k = (0, 0.5, 1), so the holes' masses may differ from these."], "on_the_method": {"known_error": "We have no test on magnets or on bands as narrow as its electrons' and holes', whose masses depend strongly on the functional and the U, and whose real carriers often hop as small polarons."}}, "run_times": {"this_property": ["r²SCAN+U+rVV10 single point with band energies, 6 runs (12 atoms, 196 k-points, spin-polarised): from 31 s (bands at 35 k-points) to 1.9 min (bands at 263 k-points) on 16 vCPUs (Intel Xeon), summing to 6.4 min.", "BoltzTraP2, band interpolation and Boltzmann transport (12 atoms, 14 bands, 307 irreducible k-points): 8 s on 4 vCPUs (AMD EPYC).", "Together these used 1.7 vCPU-hours."]}}